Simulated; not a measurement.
{"material": "amorphous Sn₅₂Zn₂₈Ge₂₀ oxide", "family": "amorphous oxide semiconductors", "design": {"base": "Sn", "second": "Zn", "second_percent": 28, "third": "Ge", "third_percent": 20, "fourth": null, "fourth_percent": 0}, "nominal_atomic_percent": {"Ge": 7.35, "O": 63.24, "Sn": 19.12, "Zn": 10.29}, "method": "The learned potential PET-MAD-S 1.6 cooled 6 melts of about 99 atoms (starting temperature 3300 to 3700 K) at 72 to 81 K/ps, with its pressure corrected to DFT's, to 45% of their starting temperature, and then to 300 K in a few ps. r²SCAN+rVV10 then relaxed each glass's atoms and volume at 0 K. Springs kept the hot anions from pairing. So fast a quench leaves more disorder than a real glass has, and the composition may really crystallise or unmix. VASP then calculated the cells in r²SCAN+rVV10 at one k-point, without spin. A cell counts as relaxed if no force is over 0.15 eV/Å. A learned potential proposes how the ions follow a strain or a field, and directions in which it slides are pinned. That can leave one cell's modulus a fifth too high. The moduli are Voigt's averages, an upper bound. Neighbours are counted within 1.32 times the cation's usual distance to its three nearest anions, and their means are over the cations. The mean bond length averages each kind of bond's median. The formation energy is from the elements' crystals and molecules, whose runs had their own cutoff and k-meshes, with no correction. The electrons' responses are plain r²SCAN's. ε∞ is from our DFT code, by perturbation theory on a 3×3×3 mesh, with the cells as VASP had relaxed them. The ions' part of κ is VASP's, with Born charges from a finite field at one k-point. The spectrum is VASP's, of independent electrons on a 3×3×3 mesh, with the empty bands raised by HSE06's shift. Tauc's line is fitted where α is 30,000 to 200,000 per cm, and no gap is given where it ends well below the cells' lowest transitions. The index is at 633 nm, from our DFT code's ε∞, with that spectrum's dispersion.", "check_against_measurements": {"summary": "Against measurements on dense films and bulk glasses of oxides and oxynitrides, this method's mean error, and its root-mean-square error in a change, were: density 1% low and 5% (45 cases); Young's modulus 18% low and 21% (29 cases); index 1% high and 3% (34 cases); dielectric constant κ 3% low and 37% (76 cases); Tauc gap 13% low and 23% (31 cases, and 1 with no value). Over amorphous materials of all sorts, they were 1% high and 2% for 50 bond lengths, and 1% high and 13% for 53 coordination numbers. No formation energy or thermal conductivity was compared. Those cases had ε∞ from VASP's finite field at one k-point, so the index and κ with our DFT code's ε∞ haven't been compared with measurements.", "properties": {"density": {"bar": "met", "least_change_taken_as_resolved": "12%"}, "Young's modulus": {"bar": "missed, with an error in a change of 21% (23% among films), against a bar of 11% and 64% for predicting no change", "least_change_taken_as_resolved": "26%"}, "refractive index": {"bar": "missed, with an error in a change of 4.1% among films, against a bar of 3.5% and 19% for predicting no change", "least_change_taken_as_resolved": "7%"}, "dielectric constant κ": {"bar": "missed, with an error in a change of 37% (45% among films), against a bar of 15% and 90% for predicting no change", "least_change_taken_as_resolved": "57%"}, "mean bond length": {"bar": "missed, with an error in a change of 2.7% among films, against a bar of 2% and 22% for predicting no change", "least_change_taken_as_resolved": "4%"}, "mean coordination number": {"bar": "missed, with an error in a change of 13% (15% among films), against a bar of 10% and 69% for predicting no change", "least_change_taken_as_resolved": "17%"}}}, "density_g_per_cm3": {"mean": 5.956, "standard_error": 0.071, "cells": 6}, "youngs_modulus_gpa": {"mean": 108.566, "standard_error": 7.006, "cells": 6}, "refractive_index": {"mean": 2.051, "standard_error": 0.02, "cells": 4}, "static_dielectric_constant": {"mean": 13.194, "standard_error": 0.735, "cells": 4}, "mean_coordination": {"mean": 5.228, "standard_error": 0.043, "cells": 6}, "mean_bond_length_angstrom": {"mean": 2.006, "standard_error": 0.003, "cells": 6}, "formation_energy_ev_per_atom": {"mean": -1.707, "standard_error": 0.005, "cells": 6}, "reuss_lower_bound_on_youngs_modulus_gpa": 98.18, "neighbours": {"Ge": {"O": {"number": 4.523, "median_distance_angstrom": 1.798}}, "O": {"Ge": {"number": 0.528, "median_distance_angstrom": 1.798}, "Sn": {"number": 1.764, "median_distance_angstrom": 2.065}, "Zn": {"number": 0.745, "median_distance_angstrom": 2.012}}, "Sn": {"O": {"number": 5.833, "median_distance_angstrom": 2.065}}, "Zn": {"O": {"number": 4.607, "median_distance_angstrom": 2.012}}}, "notes_on_the_results": {"remarks": ["HSE06's highest filled and lowest empty levels at Γ, which may be a defect's, lie 2.17, 2.64, 2.59, 2.59 eV apart in the cells. It puts the six levels on each side of the gap 1.21 eV further apart, on average, than r²SCAN does.", "No Tauc gap is given, since the fitted line ends below the cells' lowest transitions.", "The cells' own indices are 2.103, 2.008, 2.035, 2.059, and those cells' mean density is 6.008 g/cm³."]}, "run_times": ["r²SCAN response to a field in our DFT code, 4 runs (98 to 101 atoms): 28 to 38 s each on one H100."]}